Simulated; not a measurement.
{"series": "Crystals of M2(O2CCF3)4 (O2CCF3 is FC(F)(F)C(=O)[O-])", "what_changes": "the metal M, or the crystal's form", "about": "These values are gathered from the members' own records, and the series may have further members that aren't given here. A pair of members is compared in the methods that have both. The methods disagree on it if two put it in opposite orders, each by more than any stated margin, and it's otherwise too close to tell if one is within that margin. Signs are counted likewise. A percentage is null where the mean size is within the margin. Agreement between methods doesn't show that they're right.", "quantities": [{"quantity": "the static energy of sublimation, in kJ/mol", "methods_and_checks": ["Plane-wave PAW DFT in VASP 6.6.1, at 520 eV, without spin–orbit coupling. rev-vdW-DF2 relaxed the crystal, with its cell and in its starting symmetry unless a mode at Γ proved clearly unstable, and the free molecule. r²SCAN-D4, r²SCAN+rVV10 and, in all but the dearest crystals, PBE0-D4 are single points on those structures. The compound is taken to stay this crystal and to evaporate whole: melting, other crystal forms, the loss of a ligand and decomposition weren't calculated, so a value doesn't show that it can be sublimed. In a check against measurements, rev-vdW-DF2 met our marks for enthalpies and temperatures, but missed our mark for changes between like compounds. They're mostly halides, carbonyls, cyclopentadienyls and β-diketonates, with no amide or alkoxide. Some vibrations, single points and gases' shapes were redone after its first scores. On 69 measured crystals the enthalpy's mean error was 13% in rev-vdW-DF2, 13% in r²SCAN-D4, 19% in r²SCAN+rVV10 and 11% in PBE0-D4, with biases of +8%, +3%, +17% and +3%. Part of that is the measurements', as two of one compound differ by 13% on average, in the 39 that have several. In rev-vdW-DF2 the change between 92 like pairs was off by 14 kJ/mol (81% of its mean size), with the right sign in 40 of the 53 changes of 10 kJ/mol or more. On 29, the kelvins at which a measured pressure is reached were off by 8%, 12%, 8% and 12%, in that order of methods, and the pressures by a mean 1.0, 1.6, 1.0 and 1.7 powers of ten. For the 16 metal-organics, hypothetical packings included, log10 of the calculated pressure over the measured one averaged +1.2, +1.9, +0.1 and +2.4, and 9 M(acac)3's entropies of sublimation were 12 to 20% too high, which r²SCAN+rVV10's high enthalpies offset. Hypothetical packings were off by 24% in 25 enthalpies and 15% in 6 temperatures, in rev-vdW-DF2. The worst temperature, ZrBr4's, was off by -44%."], "members": [{"member": "Mo2(O2CCF3)4 in P-1, COD 4333397", "note": "Free Mo2(O2CCF3)4 has 4 modes under 15 cm⁻¹ in size. Unless it's only a group's turning, such a mode swings too far in the harmonic model, and each may overstate the pressure two to four times.", "rev-vdW-DF2": 125.6, "r²SCAN-D4": 142.7, "r²SCAN+rVV10": 168.8, "PBE0-D4": 125.2}, {"member": "W2(O2CCF3)4 in P-1, hypothetical, packed as its analogue in COD 4333397", "note": "Free W2(O2CCF3)4 has 4 modes under 15 cm⁻¹ in size. Unless it's only a group's turning, such a mode swings too far in the harmonic model, and each may overstate the pressure two to four times.", "rev-vdW-DF2": 127.7, "r²SCAN-D4": 147.1, "r²SCAN+rVV10": 172.3, "PBE0-D4": 131.8}], "agreement": {"margin": 2.0, "all methods": {"on_each_member's_sign": {"agree": 2, "disagree": 0}, "on_each_pair's_order": {"agree": 1, "disagree": 0}}, "r²SCAN-D4 against rev-vdW-DF2": {"on_each_member's_sign": {"agree": 2, "disagree": 0}, "on_each_pair's_order": {"agree": 1, "disagree": 0}, "mean_difference": 18.2, "mean_absolute_difference_as_percent_of_the_mean_size": 14.4, "mean_absolute_difference_in_changes_between_members_as_percent_of_their_mean_size": 109.5}, "r²SCAN+rVV10 against rev-vdW-DF2": {"on_each_member's_sign": {"agree": 2, "disagree": 0}, "on_each_pair's_order": {"agree": 1, "disagree": 0}, "mean_difference": 43.9, "mean_absolute_difference_as_percent_of_the_mean_size": 34.7, "mean_absolute_difference_in_changes_between_members_as_percent_of_their_mean_size": 66.7}, "PBE0-D4 against rev-vdW-DF2": {"on_each_member's_sign": {"agree": 2, "disagree": 0}, "on_each_pair's_order": {"agree": 1, "disagree": 0}, "mean_difference": 1.85, "mean_absolute_difference_as_percent_of_the_mean_size": 1.8, "mean_absolute_difference_in_changes_between_members_as_percent_of_their_mean_size": 214.3}}}, {"quantity": "the temperature at which the crystal's vapour pressure is 133 Pa, in K", "methods_and_checks": ["Plane-wave PAW DFT in VASP 6.6.1, at 520 eV, without spin–orbit coupling. rev-vdW-DF2 relaxed the crystal, with its cell and in its starting symmetry unless a mode at Γ proved clearly unstable, and the free molecule. r²SCAN-D4, r²SCAN+rVV10 and, in all but the dearest crystals, PBE0-D4 are single points on those structures. The compound is taken to stay this crystal and to evaporate whole: melting, other crystal forms, the loss of a ligand and decomposition weren't calculated, so a value doesn't show that it can be sublimed. Every method shares rev-vdW-DF2's harmonic vibrations. The crystal has no thermal expansion or disorder, which overstates the entropy of sublimation and the pressure. The gas is ideal, with one conformer and any mirror image. Above its melting point the real pressure is the liquid's, which is lower. In a check against measurements, rev-vdW-DF2 met our marks for enthalpies and temperatures, but missed our mark for changes between like compounds. They're mostly halides, carbonyls, cyclopentadienyls and β-diketonates, with no amide or alkoxide. Some vibrations, single points and gases' shapes were redone after its first scores. On 69 measured crystals the enthalpy's mean error was 13% in rev-vdW-DF2, 13% in r²SCAN-D4, 19% in r²SCAN+rVV10 and 11% in PBE0-D4, with biases of +8%, +3%, +17% and +3%. Part of that is the measurements', as two of one compound differ by 13% on average, in the 39 that have several. In rev-vdW-DF2 the change between 92 like pairs was off by 14 kJ/mol (81% of its mean size), with the right sign in 40 of the 53 changes of 10 kJ/mol or more. On 29, the kelvins at which a measured pressure is reached were off by 8%, 12%, 8% and 12%, in that order of methods, and the pressures by a mean 1.0, 1.6, 1.0 and 1.7 powers of ten. For the 16 metal-organics, hypothetical packings included, log10 of the calculated pressure over the measured one averaged +1.2, +1.9, +0.1 and +2.4, and 9 M(acac)3's entropies of sublimation were 12 to 20% too high, which r²SCAN+rVV10's high enthalpies offset. Hypothetical packings were off by 24% in 25 enthalpies and 15% in 6 temperatures, in rev-vdW-DF2. The worst temperature, ZrBr4's, was off by -44%."], "members": [{"member": "Mo2(O2CCF3)4 in P-1, COD 4333397", "note": "Free Mo2(O2CCF3)4 has 4 modes under 15 cm⁻¹ in size. Unless it's only a group's turning, such a mode swings too far in the harmonic model, and each may overstate the pressure two to four times.", "rev-vdW-DF2": 366.0, "r²SCAN-D4": 419.0, "r²SCAN+rVV10": 503.0, "PBE0-D4": 364.0}, {"member": "W2(O2CCF3)4 in P-1, hypothetical, packed as its analogue in COD 4333397", "note": "Free W2(O2CCF3)4 has 4 modes under 15 cm⁻¹ in size. Unless it's only a group's turning, such a mode swings too far in the harmonic model, and each may overstate the pressure two to four times.", "rev-vdW-DF2": 374.0, "r²SCAN-D4": 436.0, "r²SCAN+rVV10": 517.0, "PBE0-D4": 387.0}], "agreement": {"margin": 5.0, "all methods": {"on_each_member's_sign": {"agree": 2, "disagree": 0}, "on_each_pair's_order": {"agree": 1, "disagree": 0}}, "r²SCAN-D4 against rev-vdW-DF2": {"on_each_member's_sign": {"agree": 2, "disagree": 0}, "on_each_pair's_order": {"agree": 1, "disagree": 0}, "mean_difference": 57.5, "mean_absolute_difference_as_percent_of_the_mean_size": 15.5, "mean_absolute_difference_in_changes_between_members_as_percent_of_their_mean_size": 112.5}, "r²SCAN+rVV10 against rev-vdW-DF2": {"on_each_member's_sign": {"agree": 2, "disagree": 0}, "on_each_pair's_order": {"agree": 1, "disagree": 0}, "mean_difference": 140.0, "mean_absolute_difference_as_percent_of_the_mean_size": 37.8, "mean_absolute_difference_in_changes_between_members_as_percent_of_their_mean_size": 75.0}, "PBE0-D4 against rev-vdW-DF2": {"on_each_member's_sign": {"agree": 2, "disagree": 0}, "on_each_pair's_order": {"agree": 1, "disagree": 0}, "mean_difference": 5.5, "mean_absolute_difference_as_percent_of_the_mean_size": 2.0, "mean_absolute_difference_in_changes_between_members_as_percent_of_their_mean_size": 187.5}}}]}